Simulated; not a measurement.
{"formula": "PuTc2Ge2C", "space_group": "P4/mmm", "property": "magnetic ground state among collinear orders", "method": {"name": "r²SCAN", "program": "dft", "known_error": "On compounds of Ce, Yb and the actinides in our tests, it told rightly whether a magnet has a net moment or is an antiferromagnet in 29 of 41, and gave moments to 30 of 43 that have no magnetic order."}, "notes": ["The moments are spins alone, and a site's is that within a sphere whose radius is about 0.4 of its atom's shortest bond.", "The values with spin–orbit coupling rest on a further run, with no atom moved and the spins started along c. All the others leave it out. A small change in an actinide's spin doesn't show that the coupling matters little.", "The polarisation is averaged over about 0.1 eV.", "A partly filled 5f shell has several states in r²SCAN, and a calculation can end in one that is up to 0.1 eV per atom above the lowest, with another gap and another ranking of the magnetic orders. In our tests, r²SCAN's volumes for metals with moments on plutonium ran from 6% too small to 10% too large.", "The moments on plutonium are the spins alone, without the orbital moment, which opposes the spin and is usually as large or larger. The real moments on plutonium, and their order, may be quite different, and in many such metals they vanish. With five 5f electrons plutonium's real moment is about 1 μB at most, and with six it is zero, so a larger spin here doesn't mean a larger real moment.", "DFT can miss strong correlation in the 5f bands of plutonium, so the real states at the Fermi level may be quite different.", "r²SCAN can give a metal moments that are too large, or that the real one lacks, and can choose the wrong order."], "caution": "Some of these results are doubtful; see the notes after them.", "structure": {"cell": {"a": 4.154, "c": 5.439}, "sites": [["Pu", "1a", 0, 0, 0], ["Tc", "2e", 0, 0.5, 0.5], ["Ge", "2h", 0.5, 0.5, 0.2217], ["C", "1b", 0, 0, 0.5]], "relaxed_in": "r²SCAN", "starting_structure": "a calculated one from the Alexandria database"}, "values": {"magnetic_order": "ferromagnetic", "kind_of_order_is_decided_in_this_method": false, "net_moment_μB_per_formula_unit": 5.46, "magnetisation_T": 0.68, "site_moments_μB": {"Pu": 4.76, "Tc": 0.07, "Ge": -0.04, "C": -0.05}, "spin_polarisation_at_fermi_level_percent": 70, "with_spin_orbit": {"sizes_of_spin_moments_μB": {"Pu": 4.53}, "net_spin_moment_μB_per_formula_unit": 5.36}, "without_it_on_the_same_k_points": {"sizes_of_spin_moments_μB": {"Pu": 4.77}, "net_spin_moment_μB_per_formula_unit": 5.56}, "list_of_orders": [{"order": "parallel spins", "energy_meV_per_magnetic_atom": 0}, {"order": "spins opposed in half of the Pu–Pu pairs at 4.15 Å and all at 5.44 Å", "energy_meV_per_magnetic_atom": 2.1}, {"order": "spins opposed in all of the Pu–Pu pairs at 4.15 Å and all at 5.44 Å", "energy_meV_per_magnetic_atom": 9.6}, {"order": "spins opposed in 3/4 of the Pu–Pu pairs at 4.15 Å and all at 5.44 Å", "energy_meV_per_magnetic_atom": 24}]}, "ground_state": {"method": "r²SCAN", "program": "dft", "energy_above_hull_meV_per_atom": 8}, "notes_on_the_results": {"notes": ["By their coarse meshes of k-points, the list's energies can be several meV off.", "The magnetic order is undecided, since the lowest states are too close to rank with confidence. One of them has opposed spins and no net moment, and the values are for another.", "This is the lowest state found from seven collinear starts. The list's distances and energies, per Pu, are from rougher runs with fewer k-points, on the structure relaxed from parallel spins. With the two compared states relaxed and with the full k-points, the best other state lies 1.2 meV per Pu higher. The list leaves out further states, from +34 up.", "Spin–orbit coupling takes the ground state's density of states at the Fermi level from 1.06 to 0.85 per eV per atom. So large a change may come from a sharp peak, and is then unreliable."]}}